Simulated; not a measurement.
{"formula": "CsRbPtH2", "space_group": "R3m", "property": "refractive index and optical absorption", "method": {"name": "r²SCAN+rVV10 by independent particles, moved to HSE06's gap, without excitons, local fields, phonons or spin–orbit coupling", "program": "dft", "known_error": "In our tests on 54 crystals with direct gaps over 1.2 eV, it missed the refractive index measured below the gap by 3% on average, while Abbe numbers were about a quarter too high, and absorption near the edge was often only half the measured."}, "notes": ["If p, d or f levels of Pt form a band edge, spin–orbit coupling mixes them, which can brighten a weak or forbidden transition, though not one that parity forbids, and can shrink the spread between polarisations.", "The onsets share the error of HSE06's gap. In our tests on nine compounds of Pd, Pt or Ir without moments, none an oxide, fluoride or chloride, HSE06 missed the measured gap by 0.3 eV on average, either way.", "Coordinates of k are in the reciprocal axes of the conventional cell.", "The remaining notes are on the crystal's structure and ground state.", "The gap in r²SCAN+rVV10 is typically 20 to 30% too narrow, by our tests.", "With spin–orbit coupling a gap in r²SCAN+rVV10 is usually too narrow, so it needn't be nearer the real one than the gap without."], "caution": "Some of these results are doubtful; see the notes after them.", "values": {"refractive_index_at_long_wavelengths": 1.9, "electronic_permittivity": 3.61, "refractive_index_at_589_nm": 2.01, "refractive_index_at_589_nm_by_polarisation": {"across c": 2.06, "along c": 1.9}, "birefringence_at_long_wavelengths": 0.098, "birefringence_at_589_nm": 0.154, "abbe_number": 10, "onset_of_direct_absorption_at_1_per_μm_eV": 3.37, "onset_above_band_gap_eV": 0.14, "onset_of_direct_absorption_at_10_per_μm_eV": 3.53, "direct_absorption_at_589_nm_per_μm": 0, "efficiency_of_an_ideal_solar_cell_0.5_μm_thick_by_direct_absorption_percent": 1.8}, "structure": {"cell": {"a": 5.33, "c": 17.868}, "sites": [["Cs", "3a", 0, 0, 0], ["Rb", "3a", 0, 0, 0.4905], ["Pt", "3a", 0, 0, 0.7427], ["H", "3a", 0, 0, 0.6494], ["H", "3a", 0, 0, 0.8348]], "relaxed_in": "r²SCAN+rVV10", "starting_structure": "a calculated one from the Open Quantum Materials Database"}, "ground_state": {"method": "r²SCAN+rVV10", "program": "dft", "energy_above_hull_meV_per_atom": 24, "magnetic_order": "none"}, "notes_on_the_results": {"notes": ["Every transition is moved up by 0.81 eV, which makes the least direct gap 3.37 eV, as in HSE06. The band gap in HSE06 is 3.23 eV, and without phonons nothing is absorbed between the two.", "The transition across r²SCAN+rVV10's least direct gap, at a point near k = (0, 0.36, 0.11), is weak: its Kane energy 2|p|²/m is 0.34 eV, as a mean over polarisations (0.50 across c and 0.00 along c). The first transition at that point whose mean Kane energy is 1 eV or more lies 2.41 eV higher.", "Some polarisation reaches 1 per μm at 3.37 eV, and at 3.63 eV all of them do, a spread of 0.26 eV. By axis, it is first reached at 3.37 eV across c and 3.63 eV along c.", "Up to 10 eV, the mean ε₂, smoothed by 0.1 eV, has peaks of 4.6 at 4.0 eV, 4.3 at 5.6 eV, 3.2 at 7.3 eV and 2.4 at 8.5 eV.", "Spin–orbit coupling, which is left out, narrows the least direct gap by 0.32 eV, and may move the onsets by as much. A solar cell's efficiency could be far from this one."]}, "run_times": {"this_property": ["HSE06 single point with band energies, 2 runs (5 atoms, 108 k-points): 8 s (bands at 1 k-point) and 10 s (bands at 3 k-points) on 16 vCPUs (AMD EPYC).", "r²SCAN+rVV10 single point with independent-particle optics (5 atoms, 128 k-points, 51 bands, k·p interpolation between the k-points): 24 s on 4 vCPUs (Intel Xeon).", "r²SCAN+rVV10 single point with independent-particle optics (5 atoms, 128 k-points, 1 k-point for the optics, 17 empty bands): 18 s on 4 vCPUs (AMD EPYC).", "Together these used 7.6 vCPU-minutes."]}}